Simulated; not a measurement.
{"material": "amorphous Ge₃₅S₅₀Te₁₅", "nominal_atomic_percent": {"Ge": 35.0, "S": 50.0, "Te": 15.0}, "how_its_cells_were_made": "A learned potential (a NEP) cooled 6 melts of about 100 atoms (starting temperature 1200 K) at 0.7 K/ps, under 0.3 GPa, and another, PET-MAD, annealed them. VASP, in r²SCAN+rVV10 without spin, then relaxed each glass's atoms and volume at 0 K. The melts were cooled under a load, which was chosen to bring six trial glasses near their measured densities. So fast a quench leaves more disorder than a real glass has, and the composition may really crystallise or unmix.", "cell": "Number 1 of 6. One cell's values scatter about the glass's.", "atoms_in_the_cell": {"Ge": 35, "S": 50, "Te": 15}, "structure": {"method": "A learned potential's quench, last relaxed in r²SCAN+rVV10 by our DFT code.", "cubic_cell_side_angstrom": 14.229, "positions_angstrom": {"Ge": [[0.43, 0.43, 2.18], [5.7, 11.85, 13.36], [13.43, 1.87, 10.84], [9.54, 12.09, 2.37], [13.67, 13.52, 5.85], [7.09, 0.13, 1.46], [5.62, 12.64, 6.32], [12.27, 7.64, 4.68], [8.27, 7.49, 1.21], [5.23, 11.03, 3.33], [2.44, 2.95, 2.62], [9.95, 5.5, 3.28], [11.01, 11.72, 10.62], [2.47, 13.21, 7.59], [2.07, 5.3, 4.35], [13.08, 6.02, 6.41], [11.8, 10.91, 4.85], [2.74, 6.74, 14.2], [7.02, 9.31, 7.24], [2.2, 3.68, 8.27], [6.49, 2.59, 10.51], [9.98, 2.72, 10.59], [10.37, 4.58, 7.44], [8.86, 9.9, 9.37], [3.25, 8.63, 2.64], [13.83, 14.04, 9.43], [0.64, 3.0, 13.89], [12.86, 11.83, 1.59], [8.26, 3.31, 1.95], [8.91, 12.71, 13.28], [8.0, 4.76, 12.88], [0.75, 5.12, 10.72], [12.79, 8.52, 2.09], [3.9, 9.53, 13.07], [4.98, 1.4, 7.68]], "S": [[3.07, 0.91, 6.65], [0.96, 1.59, 12.21], [1.14, 12.12, 6.15], [9.36, 3.66, 0.0], [2.68, 3.44, 0.45], [8.01, 13.44, 3.3], [7.72, 5.47, 2.62], [10.07, 6.88, 4.96], [9.11, 8.62, 7.56], [5.76, 9.86, 0.09], [4.25, 11.93, 7.97], [4.54, 12.97, 4.46], [13.1, 11.95, 9.86], [13.62, 11.01, 3.55], [3.96, 4.1, 3.75], [8.72, 11.08, 0.56], [2.85, 4.58, 10.33], [13.46, 0.63, 4.06], [8.28, 1.28, 10.82], [9.94, 10.36, 3.72], [11.61, 2.23, 12.09], [7.63, 6.9, 13.3], [7.28, 11.17, 6.01], [3.02, 10.79, 2.37], [4.63, 7.32, 1.53], [13.62, 0.83, 7.45], [13.49, 2.1, 1.17], [3.84, 11.57, 12.15], [11.28, 13.37, 1.9], [12.27, 9.29, 6.24], [6.33, 2.15, 2.03], [10.91, 13.06, 12.38], [8.65, 0.5, 14.18], [9.22, 4.84, 10.96], [12.21, 10.13, 0.4], [10.81, 2.52, 8.61], [6.73, 0.26, 6.97], [7.27, 12.31, 11.85], [4.78, 1.28, 9.91], [0.63, 3.72, 3.65], [6.6, 9.81, 9.39], [9.44, 12.05, 9.08], [5.23, 13.38, 0.72], [11.59, 12.74, 6.06], [1.77, 13.5, 9.68], [0.41, 12.9, 0.82], [2.57, 0.73, 2.66], [11.94, 6.26, 8.29], [13.78, 3.67, 9.48], [1.93, 8.97, 13.88]], "Te": [[10.45, 9.27, 11.28], [5.7, 3.63, 12.73], [4.44, 7.43, 11.62], [11.05, 6.57, 1.13], [4.95, 3.93, 7.12], [1.55, 6.19, 6.85], [13.93, 5.3, 13.09], [10.25, 2.95, 3.65], [7.0, 4.58, 8.89], [3.84, 9.22, 5.14], [2.88, 8.51, 9.66], [1.12, 7.1, 2.61], [5.76, 7.44, 6.01], [12.36, 3.62, 5.81], [0.27, 7.52, 9.75]]}}, "density": {"method": "The volume that VASP's r²SCAN+rVV10 gave after the learned potential's quench.", "known_error": "It was about 4% under the measured density in 32 chalcogenide glasses and films.", "g_per_cm3": 3.49}, "thermal_conductivity": {"method": "Calculated by the harmonic theory of Allen and Feldman, in r²SCAN+rVV10 without spin, by our plane-wave PAW DFT code. That relaxed the cell's atoms again at its volume, to 0.003 eV/Å, and found its force constants by perturbation theory, at 300 eV and Γ. They were interpolated to 4×4×4 wavevectors, with the long-ranged forces of the Born charges. A mode's diffusivity sums its couplings to the others by the heat flux, and we gave that sum's delta function a Gaussian's standard deviation of 0.52 meV, which is four spacings of the lower half of the modes. The modes have Bose–Einstein statistics, and the structure is frozen at every temperature. Anharmonicity, the long free paths of sound waves, any electrons' heat and a film's interfaces are left out.", "known_error": "It usually reads low, and it failed its check on changes. For about 35 chalcogenide glasses and films at room temperature, it gave a median of about 0.75 of the measured value, and 0.6 to 1.15 for eight in ten. Most bulk selenides read about 0.7, as did Ge₂Sb₂Te₅, the best-measured film, while one laboratory's films and two Te-rich glasses mostly read high. It followed the changes among bulk Ge–Ga–Se glasses, but among like tellurides it did worse than assuming none. Other temperatures are unchecked, and many such glasses soften or crystallise below 600 K.", "at_300_k_w_per_m_k": 0.178, "along_x_y_and_z_at_300_k_w_per_m_k": [0.159, 0.176, 0.197], "by_temperature_w_per_m_k": {"100 K": 0.145, "150 K": 0.161, "200 K": 0.17, "250 K": 0.175, "300 K": 0.178, "400 K": 0.181, "500 K": 0.182, "600 K": 0.183}}, "dielectric_response": {"method": "Perturbation theory in r²SCAN+rVV10 by our DFT code, on one shifted k-point, with the ions' part from the harmonic modes at Γ. One soft mode can dominate that part in a cell.", "known_error": "These weren't checked against measurements, and defect levels in a quenched cell's gap can inflate them. In 99 chalcogenide cells the electronic constant was a median 6% above that of a method in VASP, and the static one 9%.", "electronic_dielectric_constant": 6.3, "static_dielectric_constant": 10.6, "mean_born_charges_e": {"Ge": 2.43, "S": -1.57, "Te": -0.43}}, "run_times": ["r²SCAN+rVV10 relaxation, perturbation theory with a field and Allen–Feldman sums in our DFT code (100 atoms): 883 s on 16 vCPUs (AMD EPYC)."]}